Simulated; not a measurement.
{"material": "amorphous SiO₂/largely crystalline HfO₂ with an oxide layer of 75% Nb and 25% Lu", "family": "dipole layers between amorphous silica and largely crystalline hafnia", "design": {"dopant": "Lu", "codopant": "Nb", "share": 75}, "added_cations_1e14_per_cm2": {"Lu": 1.81, "Nb": 5.44}, "method": "Learned potentials made this structure. NEP89 quenched the two films, and PET-MAD relaxed them, and then, with every mass set to 25 u, melted the middle of the stack at 5000 K, held it at 3200 K for 4.5 ps, cooled it to 1400 K in 9 ps and then to 100 K, and relaxed it. r²SCAN at 500 eV (PAW, Γ point, dipole correction) then relaxed it for up to 12 steps, towards 0.12 eV/Å. Atoms tagged 0 stayed where the potentials put them, and those tagged 2 moved as one body. The undoped stacks' and crystalline oxides' values were calculated beforehand in the DFT code, with the same PAW files. A threshold shift is the vacuum step of a blank, which is the same stack with a layer of HfO₂, less this stack's.", "check_against_measurements": "This method missed its check: for six elements, differences between mean shifts were 0.32 V off, where 0.25 was allowed and predicting no change gives 0.44. That supports a large change's direction, and not its size. The other quantities are unchecked. No measured shift was compared for Lu. No measured shift was compared for Nb.", "limits": "There is no silicon channel, gate metal or fixed charge, and the layer was put at the interface by hand. The potentials have no explicit long-range electrostatics. PET-MAD's energies favour large dipoles more than r²SCAN's do, so it probably exaggerates differences between layers. The slab's free faces can set its gap. The melt's height is fixed by an assumed volume for each oxide, which the added thickness mostly repeats.", "note": "This is one small glass. Its step scatters from glass to glass by 0.6 to 1.2 V, depending on the layer, so only the mean of many is a prediction. A state's shares are as the DFT code divides it among the atoms, and another division would give other shares.", "zero_of_the_shifts": "The blank only adds HfO₂ to HfO₂, which should shift nothing, yet its vacuum step lies 0.26 ± 0.05 V from that of the stack with no layer, for an unknown cause. So the zero of these shifts is unsure by about that much, and those from the blank were mostly more negative than the measured ones. This layer's mean shift is negative from the blank and positive from the stack with no layer, so the calculation doesn't show which way it moves a threshold.", "threshold_shift_of_all_cells_V": {"mean": -0.07, "standard_error": 0.066, "cells": 128, "mean_from_the_stack_with_no_layer": 0.194}, "r2SCAN": {"vacuum_step_hafnia_less_silica_eV": -1.508, "slab_gap_eV": 2.756, "highest_filled_state_shares": {"Si": 0.0, "O": 0.93, "Hf": 0.06, "Lu": 0.0, "Nb": 0.0}, "lowest_empty_state_shares": {"Si": 0.01, "O": 0.31, "Hf": 0.02, "Lu": 0.0, "Nb": 0.67}, "threshold_shift_V": -0.275, "largest_force_left_eV_per_angstrom": 0.093, "dopants": {"Lu": {"effective_coordination_number": 4.71, "oxygen_bond_angstrom": 2.191, "share_of_its_oxygens_on_Si": 0.56, "share_of_its_oxygens_on_Hf": 0.11}, "Nb": {"effective_coordination_number": 4.47, "oxygen_bond_angstrom": 1.919, "share_of_its_oxygens_on_Si": 0.21, "share_of_its_oxygens_on_Hf": 0.5}}, "Si_O_Si_bridges": 43, "oxygens_on_one_Si": 10, "O_O_bonds": 0}, "structure_from_the_learned_potentials": {"cell_angstrom": [10.5, 10.5, 30.0], "elements": "Si Si Si O O Si O Si O O O O O Si O Si O Si O O O Si O O Si O O O O O Si Si Si O Si Si O Si O O O O Si O Si O O O O O Si Si O O O Si Si O O O Si O O Si O O O O O O O O O O Hf O Hf Hf Hf O O Hf O O O O O O Hf Hf O Hf Hf O O Hf Hf O O Hf Hf Hf O O O Hf O Hf O Hf Hf O O O O O Hf O O Hf O O O O O O O O O O Hf O O O O O Hf O O Hf O O O Hf O O O O O Lu O Nb O O Lu O Nb Nb O O Nb O O O O Nb O O Nb O", "tags": "01111111100001010101110111110010001100111110011111000000000100001001011121112222112112211221212212122121211122121112112211112121121122212122222111111111111111111111111111", "positions_angstrom": [[6.223, 4.49, 6.729], [6.372, 4.225, 9.852], [8.719, 2.75, 10.978], [4.273, 3.366, 20.742], [7.591, 7.557, 11.617], [10.069, 4.425, 12.884], [9.438, 5.658, 12.073], [9.09, 7.258, 12.116], [9.121, 7.652, 13.712], [4.187, 0.811, 6.079], [7.568, 8.087, 6.181], [6.368, 3.982, 8.257], [7.666, 4.291, 5.982], [3.336, 10.407, 16.045], [9.73, 7.758, 7.662], [3.905, 2.846, 10.975], [4.166, 2.169, 8.273], [1.948, 2.943, 13.276], [9.373, 4.705, 7.916], [1.024, 8.612, 20.89], [3.102, 4.166, 10.398], [2.505, 5.569, 9.751], [4.89, 8.663, 6.534], [9.39, 2.349, 15.609], [6.294, 8.548, 11.706], [3.84, 6.322, 9.016], [6.096, 5.758, 10.126], [6.686, 9.922, 10.933], [3.679, 10.112, 8.372], [10.27, 10.38, 7.389], [7.421, 0.036, 9.652], [9.988, 9.17, 8.403], [6.169, 7.696, 6.99], [6.127, 0.39, 8.554], [5.267, 6.999, 9.562], [1.453, 5.348, 14.882], [9.416, 6.224, 5.632], [9.2, 7.764, 6.127], [10.115, 3.142, 10.278], [1.068, 3.998, 12.395], [1.0, 1.704, 13.694], [9.105, 3.059, 12.589], [1.189, 8.318, 10.579], [8.571, 9.499, 9.08], [10.389, 3.931, 8.928], [5.036, 7.937, 10.851], [8.175, 1.356, 10.349], [7.81, 3.953, 10.477], [1.945, 9.172, 11.695], [2.292, 3.858, 14.657], [9.216, 4.729, 6.286], [3.746, 9.859, 6.752], [6.428, 7.874, 8.613], [5.076, 3.48, 6.124], [2.205, 9.547, 6.212], [0.645, 10.102, 6.056], [0.906, 2.618, 6.387], [0.977, 9.071, 9.023], [0.717, 1.18, 5.584], [5.448, 3.287, 10.791], [3.995, 2.358, 6.653], [5.842, 6.102, 6.691], [2.51, 2.918, 6.261], [4.596, 0.791, 9.035], [4.034, 1.256, 10.498], [0.59, 2.769, 8.007], [10.373, 3.712, 5.71], [1.123, 5.037, 9.072], [10.183, 8.895, 5.361], [5.846, 8.868, 13.182], [3.314, 2.628, 12.487], [2.2, 9.236, 16.232], [9.701, 4.672, 22.817], [7.597, 6.34, 16.855], [6.145, 7.54, 20.575], [9.98, 0.912, 18.767], [0.952, 0.537, 23.11], [6.201, 8.446, 24.207], [2.697, 3.199, 24.209], [6.201, 9.919, 22.818], [3.317, 6.338, 18.645], [9.925, 4.428, 20.595], [6.2, 1.947, 22.624], [9.728, 9.022, 18.996], [7.956, 8.454, 20.622], [4.449, 1.902, 24.582], [0.951, 1.907, 24.582], [4.481, 0.762, 20.94], [5.961, 2.185, 20.572], [9.7, 3.201, 24.209], [2.702, 9.922, 22.823], [9.851, 7.468, 20.367], [6.198, 3.198, 24.209], [9.628, 10.401, 16.137], [0.951, 7.155, 24.583], [9.704, 8.45, 24.211], [7.777, 5.096, 18.452], [2.701, 1.95, 22.624], [4.452, 8.583, 20.516], [4.45, 0.535, 23.109], [4.448, 5.784, 23.102], [8.112, 10.165, 19.256], [6.204, 7.196, 22.62], [4.453, 6.038, 20.94], [7.946, 1.903, 24.58], [1.016, 10.071, 19.433], [0.056, 7.589, 16.305], [2.538, 2.211, 20.524], [7.952, 7.152, 24.576], [0.95, 5.789, 23.106], [4.34, 10.152, 19.099], [0.947, 4.349, 24.636], [0.963, 3.319, 20.684], [1.813, 5.316, 16.505], [0.796, 5.945, 21.013], [4.449, 4.344, 24.63], [2.055, 7.36, 17.275], [9.032, 3.394, 19.059], [9.707, 1.952, 22.626], [2.701, 8.448, 24.209], [7.397, 8.843, 15.894], [6.133, 6.378, 18.886], [5.9, 1.72, 15.549], [7.636, 3.576, 17.02], [7.949, 4.345, 24.632], [8.188, 0.393, 13.827], [9.703, 9.922, 22.822], [4.78, 7.328, 16.456], [5.401, 1.456, 18.721], [6.2, 4.669, 22.817], [2.626, 7.358, 20.362], [7.605, 0.846, 20.757], [4.452, 7.15, 24.576], [2.699, 7.199, 22.622], [9.711, 7.201, 22.623], [2.709, 8.898, 18.812], [7.949, 5.784, 23.105], [2.898, 1.516, 16.292], [2.697, 4.672, 22.82], [7.95, 0.534, 23.109], [4.453, 9.592, 24.634], [7.949, 9.594, 24.635], [0.953, 9.598, 24.639], [4.469, 4.782, 19.253], [0.229, 9.602, 14.15], [9.512, 5.843, 19.064], [3.81, 10.189, 14.505], [1.976, 6.752, 14.324], [4.674, 3.802, 17.17], [6.158, 10.237, 14.652], [1.004, 7.222, 18.854], [9.274, 2.175, 17.552], [4.6, 10.102, 17.017], [2.776, 3.594, 18.728], [2.224, 8.843, 13.716], [2.628, 0.858, 18.978], [9.811, 0.922, 14.465], [9.458, 8.604, 15.331], [6.364, 3.819, 19.35], [10.145, 8.018, 11.142], [6.056, 2.487, 17.144], [10.415, 4.923, 14.423], [1.945, 6.854, 10.579], [1.144, 0.694, 21.021], [0.716, 2.829, 17.261], [6.352, 7.708, 17.128], [8.086, 5.69, 21.004], [7.672, 1.082, 17.737], [2.42, 3.262, 16.918], [6.352, 9.053, 18.715]]}, "structure_after_r2SCAN": {"cell_angstrom": [10.5, 10.5, 30.0], "elements": "Si Si Si O O Si O Si O O O O O Si O Si O Si O O O Si O O Si O O O O O Si Si Si O Si Si O Si O O O O Si O Si O O O O O Si Si O O O Si Si O O O Si O O Si O O O O O O O O O O Hf O Hf Hf Hf O O Hf O O O O O O Hf Hf O Hf Hf O O Hf Hf O O Hf Hf Hf O O O Hf O Hf O Hf Hf O O O O O Hf O O Hf O O O O O O O O O O Hf O O O O O Hf O O Hf O O O Hf O O O O O Lu O Nb O O Lu O Nb Nb O O Nb O O O O Nb O O Nb O", "tags": "01111111100001010101110111110010001100111110011111000000000100001001011121112222112112211221212212122121211122121112112211112121121122212122222111111111111111111111111111", "positions_angstrom": [[6.223, 4.49, 6.729], [6.382, 4.251, 9.844], [8.709, 2.776, 10.944], [4.288, 3.616, 20.498], [7.588, 7.564, 11.492], [10.076, 4.48, 12.795], [9.419, 5.684, 11.974], [9.076, 7.282, 12.021], [9.079, 7.702, 13.604], [4.187, 0.811, 6.079], [7.568, 8.087, 6.181], [6.368, 3.982, 8.257], [7.666, 4.291, 5.982], [3.385, 10.639, 15.779], [9.73, 7.758, 7.662], [3.945, 2.877, 10.914], [4.166, 2.169, 8.273], [1.979, 3.051, 13.167], [9.373, 4.705, 7.916], [1.022, 8.882, 20.617], [3.169, 4.197, 10.309], [2.511, 5.594, 9.714], [4.89, 8.663, 6.534], [9.4, 2.484, 15.384], [6.302, 8.553, 11.664], [3.815, 6.387, 8.964], [6.018, 5.758, 10.137], [6.691, 9.951, 10.935], [3.679, 10.112, 8.372], [10.27, 10.38, 7.389], [7.42, 0.047, 9.64], [9.988, 9.17, 8.403], [6.169, 7.696, 6.99], [6.127, 0.39, 8.554], [5.242, 7.022, 9.545], [1.472, 5.504, 14.721], [9.416, 6.224, 5.632], [9.2, 7.764, 6.127], [10.122, 3.123, 10.263], [1.074, 4.075, 12.279], [1.08, 1.789, 13.596], [9.129, 3.088, 12.551], [1.205, 8.325, 10.536], [8.571, 9.499, 9.08], [10.389, 3.931, 8.928], [5.02, 7.979, 10.821], [8.152, 1.389, 10.316], [7.834, 4.008, 10.453], [1.973, 9.246, 11.574], [2.326, 4.022, 14.508], [9.216, 4.729, 6.286], [3.746, 9.859, 6.752], [6.428, 7.874, 8.613], [5.076, 3.48, 6.124], [2.205, 9.547, 6.212], [0.645, 10.102, 6.056], [0.906, 2.618, 6.387], [0.977, 9.071, 9.023], [0.717, 1.18, 5.584], [5.501, 3.262, 10.766], [3.995, 2.358, 6.653], [5.842, 6.102, 6.691], [2.51, 2.918, 6.261], [4.596, 0.791, 9.035], [4.036, 1.268, 10.492], [0.59, 2.769, 8.007], [10.373, 3.712, 5.71], [1.122, 5.037, 9.07], [10.183, 8.895, 5.361], [5.902, 8.833, 13.161], [3.367, 2.745, 12.433], [2.242, 9.47, 15.944], [9.687, 4.948, 22.543], [7.558, 6.616, 16.608], [6.141, 7.795, 20.305], [9.962, 1.162, 18.527], [0.938, 0.813, 22.836], [6.187, 8.721, 23.933], [2.683, 3.474, 23.935], [6.187, 10.195, 22.544], [3.301, 6.56, 18.43], [9.93, 4.699, 20.336], [6.186, 2.222, 22.35], [9.721, 9.275, 18.72], [7.952, 8.714, 20.357], [4.435, 2.178, 24.308], [0.937, 2.183, 24.308], [4.476, 1.018, 20.665], [5.957, 2.428, 20.295], [9.687, 3.476, 23.935], [2.688, 10.198, 22.55], [9.848, 7.738, 20.087], [6.184, 3.473, 23.935], [9.651, 10.533, 15.918], [0.937, 7.431, 24.309], [9.69, 8.726, 23.937], [7.774, 5.357, 18.189], [2.687, 2.225, 22.35], [4.446, 8.842, 20.254], [4.437, 0.811, 22.835], [4.434, 6.059, 22.828], [8.101, 10.41, 18.984], [6.19, 7.471, 22.346], [4.46, 6.299, 20.686], [7.933, 2.178, 24.306], [1.014, 10.33, 19.164], [0.098, 7.772, 16.091], [2.531, 2.474, 20.256], [7.938, 7.428, 24.302], [0.936, 6.064, 22.832], [4.334, 10.398, 18.832], [0.933, 4.625, 24.362], [0.965, 3.593, 20.428], [1.844, 5.502, 16.33], [0.789, 6.213, 20.746], [4.435, 4.619, 24.356], [2.092, 7.586, 17.037], [9.038, 3.672, 18.801], [9.693, 2.227, 22.352], [2.688, 8.723, 23.935], [7.362, 9.08, 15.715], [6.1, 6.619, 18.621], [5.92, 1.965, 15.282], [7.652, 3.831, 16.747], [7.935, 4.62, 24.358], [8.186, 0.522, 13.605], [9.689, 10.198, 22.548], [4.662, 7.549, 16.259], [5.41, 1.693, 18.442], [6.186, 4.945, 22.543], [2.625, 7.618, 20.103], [7.598, 1.093, 20.484], [4.438, 7.426, 24.302], [2.686, 7.475, 22.348], [9.698, 7.477, 22.349], [2.715, 9.146, 18.525], [7.936, 6.06, 22.831], [2.964, 1.729, 16.056], [2.684, 4.947, 22.547], [7.937, 0.809, 22.835], [4.439, 9.868, 24.36], [7.935, 9.87, 24.361], [0.939, 9.873, 24.365], [4.474, 5.022, 19.013], [0.167, 9.711, 13.914], [9.499, 6.124, 18.792], [3.864, 10.427, 14.244], [1.996, 6.89, 14.138], [4.678, 4.039, 16.926], [6.172, 10.435, 14.418], [1.014, 7.484, 18.601], [9.27, 2.429, 17.313], [4.652, 10.308, 16.744], [2.792, 3.83, 18.508], [2.234, 8.999, 13.591], [2.63, 1.107, 18.708], [9.814, 1.043, 14.242], [9.42, 8.737, 15.162], [6.376, 4.056, 19.083], [10.166, 8.04, 11.102], [6.071, 2.736, 16.87], [10.442, 5.033, 14.307], [1.951, 6.859, 10.574], [1.142, 0.963, 20.743], [0.742, 3.015, 17.025], [6.262, 7.945, 16.886], [8.058, 5.954, 20.726], [7.679, 1.327, 17.466], [2.446, 3.462, 16.699], [6.333, 9.278, 18.473]]}, "run_times": ["melt and quench of 2 cells with the learned potential PET-MAD, 64 runs (170 atoms): 2,197 to 5,024 s each on 4 vCPUs (AMD EPYC, Intel Xeon).", "r²SCAN relaxation, 128 runs (170 atoms): 110 to 1,292 s each on 16 vCPUs (AMD EPYC, Intel Xeon).", "HSE06 single point, 4 runs (170 atoms): 473 to 808 s each on 16 vCPUs (AMD EPYC, Intel Xeon)."]}